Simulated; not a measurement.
{"formula": "K3TeCl", "space_group": "P2_1/m", "property": "refractive index and optical absorption", "method": {"name": "r²SCAN+rVV10 by independent particles, moved to HSE06's gap, without excitons, local fields, phonons or spin–orbit coupling", "program": "dft", "known_error": "In our tests on 54 crystals with direct gaps over 1.2 eV, it missed the refractive index measured below the gap by 3% on average, while Abbe numbers were about a quarter too high, and absorption near the edge was often only half the measured."}, "notes": ["If p, d or f levels of Te form a band edge, spin–orbit coupling mixes them, which can brighten a weak or forbidden transition, though not one that parity forbids, and can shrink the spread between polarisations.", "The onsets share the error of HSE06's gap. In our tests on 150 semiconductors to which it gave 1 to 4 eV, HSE06 missed the measured gap by 0.3 eV on average, and was up to about 1 eV too narrow in ionic ones.", "The remaining notes are on the crystal's structure and ground state.", "The gap in r²SCAN+rVV10 is typically 20 to 30% too narrow, by our tests."], "caution": "Some of these results are doubtful; see the notes after them.", "values": {"refractive_index_at_long_wavelengths": 1.79, "electronic_permittivity": 3.22, "refractive_index_at_589_nm": 1.9, "refractive_index_at_589_nm_by_polarisation": {"at 23° from a": 1.87, "along b": 1.88, "at 30° from c": 1.94}, "birefringence_at_long_wavelengths": 0.046, "birefringence_at_589_nm": 0.07, "abbe_number": null, "onset_of_direct_absorption_at_1_per_μm_eV": 2.58, "onset_above_band_gap_eV": 0.27, "onset_of_direct_absorption_at_10_per_μm_eV": 3.56, "direct_absorption_at_589_nm_per_μm": 0, "efficiency_of_an_ideal_solar_cell_0.5_μm_thick_by_direct_absorption_percent": 10.5}, "structure": {"cell": {"a": 8.885, "b": 4.814, "c": 9.162, "beta": 97.31}, "sites": [["K", "2e", 0.0945, 0.25, 0.3187], ["K", "2e", 0.3187, 0.25, 0.9633], ["K", "2e", 0.6215, 0.25, 0.384], ["Te", "2e", 0.6433, 0.25, 0.7724], ["Cl", "2e", 0.1398, 0.25, 0.6575]], "relaxed_in": "r²SCAN+rVV10", "starting_structure": "a calculated one from the Alexandria database"}, "ground_state": {"method": "r²SCAN+rVV10", "program": "dft", "energy_above_hull_meV_per_atom": 56, "magnetic_order": "none"}, "notes_on_the_results": {"notes": ["Every transition is moved up by 0.49 eV, which makes the least direct gap 2.31 eV, as in HSE06. That is also its band gap.", "The transition across r²SCAN+rVV10's least direct gap, at Γ, is forbidden or nearly so: its Kane energy 2|p|²/m is under 0.01 eV. The first transition at that point whose mean Kane energy is 1 eV or more lies 0.68 eV higher.", "Some polarisation reaches 1 per μm at 2.37 eV, and at 2.99 eV all of them do, a spread of 0.62 eV. The first polarisation lies along b and the last at 6° from a, 90° apart.", "Up to 9 eV, the mean ε₂, smoothed by 0.1 eV, has peaks of 4.0 at 4.9 eV, 4.1 at 5.5 eV, 2.9 at 6.5 eV and 2.3 at 8.7 eV.", "The mean index rises by 0.0984 from 656 to 486 nm, for an Abbe number of 9.1, which doesn't count, since the crystal absorbs at or near those wavelengths.", "Sunlight (AM1.5G) offers 8.8 mA/cm² above the band gap of 2.31 eV, of which a film 500 nm thick on a mirror, with no reflection at its front, absorbs 5.7. With only the radiative loss of a perfect absorber with that gap, a film's efficiency would be 10.5%.", "Spin–orbit coupling, which is left out, narrows the least direct gap by 0.07 eV, and may move the onsets by as much."]}, "run_times": {"this_property": ["HSE06 single point with band energies (10 atoms, 45 k-points, bands at 4 k-points): 17 s on 16 vCPUs (AMD EPYC).", "r²SCAN+rVV10 single point with independent-particle optics (10 atoms, 40 k-points, 20-point k-mesh for the optics, 116 bands, k·p interpolation between the k-points): 65 s on 4 vCPUs (Intel Xeon).", "r²SCAN+rVV10 single point with independent-particle optics (10 atoms, 40 k-points, 1 k-point for the optics, 22 empty bands): 38 s on 4 vCPUs (Intel Xeon).", "Together these used 11 vCPU-minutes."]}}